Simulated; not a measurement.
{"formula": "CaAl2Se2S2", "space_group": "Cccm", "property": "lattice thermal conductivity", "of": {"temperature_K": 600}, "method": {"name": "the phonons' Boltzmann equation with three-phonon, four-phonon and isotope scattering, and wave-like tunnelling between branches, on forces from r²SCAN", "program": "The DFT code, phono3py 4.13 and FourPhonon 1.3, with our own scripts for the force constants", "known_error": "In our test of r²SCAN near 300 K on 7 crystals with such strongly damped phonons, it was typically a factor of 1.4 from the measured value, and mostly too low."}, "notes": ["Se and S are ordered here on sites with like surroundings, over which a real sample may mix them at random. The conductivity is the ordered model's. Scattering by disorder is left out, so the disordered alloy's may be several times lower, above all where it mixes unlike masses.", "The conductivity is a mean over directions, for the perfect lattice as it is at 0 K, whether or not that survives to this temperature.", "The force constants were fitted to the forces in 100 randomly displaced supercells, with Born charges found by perturbation theory with r²SCAN.", "The strongest bonds set the cubic forces' share, which says little of a loosely held atom.", "The carriers' medians are weighted by the heat that each mode carries, and that of the free path needn't be the product of the other two. These medians follow whichever modes still carry the heat, so more scattering can raise them.", "The carriers' speed along a direction is only its part that way, and the figures that name no direction are of the mean.", "Branches are counted from the lowest at each wavevector.", "The phonons' mesh has 550 wavevectors, and a listed mode's share of the heat is that of all its equivalent wavevectors together. The modes nearest Γ also stand for the longer waves that the mesh misses, so their shares, and those of the lowest frequencies, depend on the mesh. The four-phonon rates are sampled at random, so the lifetime and share of a mode that is scattered mostly that way can be far off.", "Tunnelling between branches is in the conductivity, and is left out of the shares of the heat and of the medians.", "Wavevectors q are in the reciprocal axes of the conventional cell.", "The remaining notes are on the crystal's structure and ground state.", "The gap in r²SCAN is typically 20 to 30% too narrow, by our tests."], "caution": "Some of these results are doubtful; see the notes after them.", "structure": {"cell": {"a": 6.097, "b": 10.327, "c": 10.559}, "sites": [["Ca", "4a", 0, 0, 0.25], ["Al", "8l", 0.0075, 0.2639, 0], ["Se", "8k", 0.25, 0.25, 0.3289], ["S", "8l", 0.227, 0.0849, 0]], "relaxed_in": "r²SCAN", "starting_structure": "a calculated one, made by putting other elements into a structure from the Materials Project or the Crystallography Open Database and relaxing it with the learned potential PET-OMat"}, "values": {"conductivity_W_per_m_K": 1.0, "conductivity_by_axis_W_per_m_K": {"a": 1.8, "b": 0.74, "c": 0.6}, "isotopically_pure_conductivity_W_per_m_K": 1.0, "conductivity_in_100_nm_grains_W_per_m_K": 0.92, "conductivity_by_axis_within_one_100_nm_grain_W_per_m_K": {"a": 1.5, "b": 0.68, "c": 0.56}, "frequency_below_which_heat_is_carried_in_100_nm_grains_cm-1": {"50%": 67, "90%": 400}, "percent_of_heat_by_the_lowest_three_branches_in_100_nm_grains": 48, "lattice_thermal_diffusivity_mm2_per_s": 0.61, "isochoric_heat_capacity_MJ_per_m3_K": 1.69, "heat_carriers": {"median_free_path_nm": 4.2, "median_speed_km_per_s": 2.5, "median_lifetime_ps": 1.7, "percent_of_heat_capacity_that_carries_half_the_heat": 1.5}, "heat_carriers_along_the_best_direction": {"median_speed_km_per_s": 2.0, "median_lifetime_ps": 1.6, "percent_of_heat_capacity_that_carries_half_the_heat": 1.2}, "heat_carriers_along_the_worst_direction": {"median_speed_km_per_s": 1.7, "median_lifetime_ps": 2.0, "percent_of_heat_capacity_that_carries_half_the_heat": 0.54}, "frequency_below_which_heat_is_carried_cm-1": {"50%": 60, "90%": 389}, "percent_of_heat_by_frequency_cm-1": {"0 to 50": 42, "50 to 100": 30, "100 to 150": 10, "150 to 200": 5, "200 to 250": 1, "250 to 300": 0, "300 to 350": 0, "350 to 400": 3, "400 to 450": 5, "over 450": 4}, "percent_of_heat_by_branch": {"1": 13, "2": 20, "3": 22, "4": 5, "5": 4, "6": 1, "7 to 42": 35}, "modes_that_carry_the_most_heat": [{"branch": 3, "at": "q = (1/11, 0, 0)", "equivalent_wavevectors": 2, "frequency_cm-1": 32, "speed_km_per_s": 6.3, "lifetime_ps": 27, "percent_of_heat": 8.5}, {"branch": 2, "at": "q = (1/11, 1/5, 0)", "equivalent_wavevectors": 4, "frequency_cm-1": 27, "speed_km_per_s": 3.2, "lifetime_ps": 14, "percent_of_heat": 2.7}, {"branch": 3, "at": "q = (1/11, 1/5, 0)", "equivalent_wavevectors": 4, "frequency_cm-1": 40, "speed_km_per_s": 5.1, "lifetime_ps": 3.9, "percent_of_heat": 1.9}, {"branch": 2, "at": "q = (1/11, 0, 1/5)", "equivalent_wavevectors": 4, "frequency_cm-1": 25, "speed_km_per_s": 3.1, "lifetime_ps": 10, "percent_of_heat": 1.7}, {"branch": 3, "at": "q = (0, 1/5, 0)", "equivalent_wavevectors": 2, "frequency_cm-1": 29, "speed_km_per_s": 4.4, "lifetime_ps": 7.2, "percent_of_heat": 1.7}, {"branch": 2, "at": "q = (1/11, 0, 0)", "equivalent_wavevectors": 2, "frequency_cm-1": 15, "speed_km_per_s": 2.9, "lifetime_ps": 22, "percent_of_heat": 1.5}, {"branch": 2, "at": "q = (0, 1/5, 0)", "equivalent_wavevectors": 2, "frequency_cm-1": 18, "speed_km_per_s": 2.7, "lifetime_ps": 17, "percent_of_heat": 1.5}, {"branch": 1, "at": "q = (1/11, 0, 0)", "equivalent_wavevectors": 2, "frequency_cm-1": 14, "speed_km_per_s": 2.8, "lifetime_ps": 22, "percent_of_heat": 1.4}], "heat_capacity_weighted_anharmonic_linewidth_percent_of_frequency": 5.6, "cubic_forces_at_classical_thermal_displacements_percent_of_harmonic": 23, "four_phonon_percent_of_heat_carrying_phonons_scattering": 22, "tunnelling_percent_of_conductivity": 24}, "ground_state": {"method": "r²SCAN", "program": "dft", "energy_above_hull_meV_per_atom": 15, "magnetic_order": "none"}, "notes_on_the_results": {"notes": ["The conductivity would be 25% higher without four-phonon scattering, and unchanged in the relaxation-time approximation.", "Our own correction for the longest sound waves, which phono3py's mesh samples poorly, gives 8% of the conductivity.", "The grains' walls are taken to scatter every phonon. The conductivity in grains includes 0.24 W/(m K) of tunnelling, which was calculated again with the walls' scattering added to the modes' widths. The values by axis within one grain include tunnelling.", "Tunnelling isn't calculated again for the mean values without four-phonon scattering and with one isotope of each element, but is held at 0.24 W/(m K).", "By the fitted force constants, the lowest optical mode at Γ is 58 cm⁻¹, moving the atoms mostly along b, with 61% of its kinetic energy on Se, 21% on S and 15% on Al; and the lowest mode of the waves that double the cell, at q = (0, 0, 1/2), is 29 cm⁻¹, moving the atoms mostly along b, with 52% of its kinetic energy on Se, 19% on S, 15% on Al and 14% on Ca. Under 40 cm⁻¹ the fit can be off by tens of cm⁻¹, and can hide a weak instability. A mode can be low because its atoms are heavy, so these shares needn't show which atom is held most loosely.", "At 600 K its phonons are strongly damped. Heat then also shifts their frequencies, which is left out, and can change the value by a third or more.", "A separate calculation of its harmonic spectrum, by frozen waves, found no imaginary mode at its own wavevectors."]}, "run_times": {"this_property": ["Drawing of randomly displaced supercells: 2 s on 4 vCPUs (AMD EPYC).", "r²SCAN single point, 102 runs: from 7 s (42 atoms, 2×2×2 k-mesh) to 30 s (70 atoms, 6 k-points) on 16 vCPUs, summing to 24 min.", "r²SCAN single point, 2 runs (42 atoms, 6 k-points): 18 s each on 4 vCPUs (AMD EPYC).", "r²SCAN DFPT permittivity and Born charges with their ground state (14 atoms, 32 k-points, further k-points of its own for the field's response): 16 s on 16 vCPUs (AMD EPYC).", "phono3py and FourPhonon, phonon Boltzmann transport with three-phonon scattering and randomly sampled four-phonon processes, after a fit of force constants to given forces (14 atoms, 550 three-phonon q-points): 4.0 min on 16 vCPUs (AMD EPYC).", "Together these used 7.5 vCPU-hours."]}}